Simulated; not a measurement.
{"material": "amorphous Ga₀.₇P₀.₃O₁.₈ on Si", "family": "amorphous insulators on silicon, germanium and other cubic channels", "design": {"channel": "Si", "host": "Ga", "guest": "P", "share": 0.3, "nitrogen": 0}, "what": "one cell of amorphous Ga₀.₇P₀.₃O₁.₈", "formula": "Ga28O72P12", "method": "Quenched from the melt with the learned potential PET-MAD, which also gave the vibrations, and relaxed with its cell in r²SCAN (our DFT code). The gap with vibrations is from one snapshot, so its difference from the gap at rest is noisy. A gap is at Γ. It passes over one filled level for every 20 anions, and up to as many empty ones that are spread over fewer than ten atoms. The optical permittivity is from r²SCAN in VASP.", "check_against_measurements": {"summary": "This method failed its check, against internal photoemission from one group on 12 channels and photoemission from seven groups on silicon. Between channels, a change in the insulator's conduction edge over the channel's valence edge was 0.68 eV off (root mean square), where 0.5 was allowed and predicting no change gives 0.70. A change of insulator was 0.69 eV off for electrons, against 0.64, and 0.87 for holes, against 0.92. Without silica, both were about twice as far off as predicting no change. Against internal photoemission, the conduction edges of insulators other than silica lay 0.5 eV too low on silicon, on average, and 0.5 eV too high on germanium. Barriers for holes were 0.7 eV too high on average, and Al₂O₃'s and HfO₂'s on silicon 0.9 to 2.3 eV too high. Nine of the alloy channels weren't compared, SiGe among them. The channel's gap, which the barrier for electrons subtracts, is unchecked, as are the density, the permittivity and the bonds.", "properties": {}}, "caveats": ["By our own rule, a cell is partly crystallised if its cations' strongest Bragg peak is over half a perfect crystal's. Glassy ones have 0.15 to 0.4 of it, and some lie between.", "The hybrid's gaps of these glasses can miss those of real films by about 2 eV either way. Silica's is 9.9 eV against a measured 8.9 (Afanas'ev and Stesmans, 2000)."], "quench_ps": 14.4, "partly_crystallised": false, "density_g_cm3": 3.658, "optical_permittivity_zz": 2.618, "gap_ev": {"r2scan": 3.736, "hse06": 4.909, "dielectric_dependent_pbe0": 7.03, "dielectric_dependent_pbe0_with_vibrations": 6.736}, "cations": {"Ga": {"anions_around": 4.393, "median_bond_angstrom": 1.875}, "P": {"anions_around": 4.0, "median_bond_angstrom": 1.532}}, "largest_force_left_ev_angstrom": 0.029, "structure_from_learned_potential": {"lattice_angstrom": [[11.657, 0.0, 0.0], [0.0, 11.657, 0.0], [0.0, 0.0, 11.657]], "sites_fractional": [["O", 0.7493, 0.9192, 0.4374], ["O", 0.8583, 0.8709, 0.2346], ["O", 0.8947, 0.7031, 0.4498], ["Ga", 0.1376, 0.8521, 0.3481], ["Ga", 0.3955, 0.9135, 0.9961], ["O", 0.9886, 0.4921, 0.0901], ["O", 0.6185, 0.0881, 0.5534], ["Ga", 0.3247, 0.6069, 0.0912], ["Ga", 0.6342, 0.2258, 0.6361], ["O", 0.8472, 0.3186, 0.2446], ["Ga", 0.0127, 0.148, 0.8205], ["O", 0.247, 0.6487, 0.2232], ["O", 0.3907, 0.3491, 0.3326], ["Ga", 0.4754, 0.0181, 0.531], ["Ga", 0.4943, 0.6969, 0.9152], ["Ga", 0.2322, 0.2409, 0.0032], ["P", 0.9313, 0.5565, 0.8153], ["O", 0.5578, 0.4755, 0.3659], ["Ga", 0.6497, 0.461, 0.5036], ["O", 0.3956, 0.9208, 0.6241], ["O", 0.3523, 0.5534, 0.3874], ["O", 0.8309, 0.5562, 0.8992], ["P", 0.5958, 0.6779, 0.6511], ["Ga", 0.4782, 0.2539, 0.4227], ["O", 0.3716, 0.3312, 0.976], ["O", 0.7237, 0.3496, 0.5846], ["O", 0.3794, 0.1365, 0.4722], ["Ga", 0.8924, 0.8601, 0.4601], ["O", 0.2359, 0.0625, 0.658], ["O", 0.2865, 0.9185, 0.8083], ["O", 0.7776, 0.3363, 0.9872], ["O", 0.6977, 0.6817, 0.3638], ["O", 0.9625, 0.2948, 0.5613], ["O", 0.7222, 0.6824, 0.6929], ["O", 0.4367, 0.0749, 0.923], ["P", 0.5443, 0.1095, 0.8582], ["Ga", 0.877, 0.9552, 0.9539], ["O", 0.9624, 0.6793, 0.7801], ["O", 0.2438, 0.176, 0.1401], ["O", 0.0379, 0.9152, 0.4507], ["O", 0.7252, 0.5028, 0.1005], ["Ga", 0.8442, 0.7719, 0.7277], ["O", 0.6277, 0.2275, 0.3792], ["O", 0.9049, 0.8686, 0.6235], ["O", 0.2387, 0.9433, 0.0273], ["O", 0.7316, 0.9531, 0.0347], ["P", 0.2783, 0.9388, 0.6782], ["Ga", 0.4486, 0.8887, 0.267], ["O", 0.7335, 0.0827, 0.2619], ["O", 0.1886, 0.5511, 0.0256], ["P", 0.8122, 0.6227, 0.3862], ["O", 0.6065, 0.8478, 0.2413], ["O", 0.2217, 0.7292, 0.4156], ["O", 0.9389, 0.2835, 0.8116], ["O", 0.2571, 0.9378, 0.291], ["Ga", 0.7841, 0.2123, 0.8852], ["Ga", 0.8606, 0.3342, 0.6774], ["O", 0.8934, 0.1064, 0.9296], ["Ga", 0.2681, 0.0284, 0.1638], ["O", 0.4147, 0.5447, 0.9526], ["O", 0.6244, 0.1868, 0.9292], ["P", 0.9474, 0.8183, 0.1521], ["O", 0.514, 0.683, 0.7541], ["O", 0.7577, 0.2093, 0.7313], ["O", 0.6463, 0.7156, 0.9713], ["O", 0.2631, 0.2979, 0.6335], ["O", 0.1614, 0.1477, 0.892], ["O", 0.9032, 0.4868, 0.7104], ["O", 0.8726, 0.5885, 0.2736], ["O", 0.4495, 0.4135, 0.7906], ["Ga", 0.2369, 0.1752, 0.5438], ["Ga", 0.7226, 0.0793, 0.4267], ["Ga", 0.719, 0.9415, 0.1905], ["P", 0.3075, 0.6727, 0.3359], ["O", 0.5734, 0.5611, 0.595], ["O", 0.8919, 0.7189, 0.0835], ["Ga", 0.7147, 0.2414, 0.247], ["P", 0.9822, 0.1716, 0.5256], ["O", 0.9999, 0.099, 0.64], ["Ga", 0.7721, 0.6417, 0.0168], ["O", 0.4247, 0.9782, 0.1424], ["Ga", 0.8741, 0.4568, 0.1923], ["O", 0.5789, 0.4194, 0.958], ["O", 0.3854, 0.7384, 0.0302], ["O", 0.0382, 0.9748, 0.8125], ["Ga", 0.1721, 0.9875, 0.8955], ["P", 0.4457, 0.421, 0.9201], ["O", 0.5012, 0.8567, 0.8988], ["Ga", 0.6541, 0.8834, 0.9111], ["O", 0.6203, 0.0132, 0.8108], ["O", 0.0519, 0.7877, 0.2237], ["O", 0.429, 0.5091, 0.1891], ["O", 0.5093, 0.3188, 0.566], ["O", 0.6208, 0.3163, 0.1406], ["O", 0.0997, 0.1631, 0.463], ["O", 0.5109, 0.9369, 0.4055], ["P", 0.0861, 0.4748, 0.0052], ["O", 0.5048, 0.1823, 0.7455], ["O", 0.9842, 0.9074, 0.0592], ["O", 0.1189, 0.3497, 0.9992], ["Ga", 0.4046, 0.3064, 0.6851], ["Ga", 0.0431, 0.9404, 0.6435], ["Ga", 0.6259, 0.8169, 0.4097], ["O", 0.1821, 0.8616, 0.6309], ["O", 0.8033, 0.8578, 0.8527], ["O", 0.4187, 0.74, 0.3179], ["P", 0.675, 0.3882, 0.0468], ["O", 0.5784, 0.7745, 0.563], ["O", 0.0411, 0.5096, 0.8806], ["O", 0.7911, 0.5137, 0.4545], ["O", 0.8802, 0.1207, 0.46], ["P", 0.4377, 0.4712, 0.3137]]}, "structure_after_r2scan": {"lattice_angstrom": [[11.244, -0.196, -0.109], [-0.196, 11.983, 0.177], [-0.109, 0.177, 11.719]], "sites_fractional": [["O", 0.7522, 0.9148, 0.4381], ["O", 0.8591, 0.8629, 0.2272], ["O", 0.9063, 0.7077, 0.4458], ["Ga", 0.1418, 0.8454, 0.3377], ["Ga", 0.3935, 0.8921, 0.9998], ["O", 0.9872, 0.4888, 0.0962], ["O", 0.6201, 0.086, 0.5565], ["Ga", 0.3314, 0.6013, 0.0944], ["Ga", 0.6381, 0.222, 0.6313], ["O", 0.8459, 0.3215, 0.2569], ["Ga", 0.0141, 0.1628, 0.8245], ["O", 0.2539, 0.6512, 0.2204], ["O", 0.3811, 0.3535, 0.3359], ["Ga", 0.4717, 0.0186, 0.5249], ["Ga", 0.4926, 0.6959, 0.9051], ["Ga", 0.2309, 0.2456, 0.0079], ["P", 0.9264, 0.5578, 0.8187], ["O", 0.5619, 0.4718, 0.3691], ["Ga", 0.6495, 0.4626, 0.5114], ["O", 0.3912, 0.9225, 0.6218], ["O", 0.3544, 0.5531, 0.3868], ["O", 0.8208, 0.5526, 0.8984], ["P", 0.5861, 0.6727, 0.6457], ["Ga", 0.4732, 0.2549, 0.4196], ["O", 0.3707, 0.3361, 0.9798], ["O", 0.7288, 0.3494, 0.5819], ["O", 0.3738, 0.1354, 0.47], ["Ga", 0.9018, 0.8602, 0.4556], ["O", 0.2494, 0.0718, 0.672], ["O", 0.279, 0.9126, 0.8066], ["O", 0.7841, 0.3336, 0.9933], ["O", 0.6985, 0.6825, 0.3649], ["O", 0.967, 0.2948, 0.5666], ["O", 0.7168, 0.683, 0.6896], ["O", 0.4246, 0.0746, 0.9148], ["P", 0.538, 0.1126, 0.857], ["Ga", 0.8869, 0.9596, 0.9439], ["O", 0.9586, 0.6801, 0.7864], ["O", 0.2478, 0.1672, 0.1377], ["O", 0.0418, 0.9222, 0.4186], ["O", 0.7272, 0.4964, 0.1015], ["Ga", 0.8407, 0.7729, 0.7295], ["O", 0.6174, 0.2128, 0.3723], ["O", 0.9072, 0.8661, 0.6207], ["O", 0.2377, 0.938, 0.0257], ["O", 0.7356, 0.9533, 0.0295], ["P", 0.2754, 0.9461, 0.6794], ["Ga", 0.4461, 0.8917, 0.269], ["O", 0.7374, 0.0797, 0.2606], ["O", 0.1959, 0.5371, 0.0304], ["P", 0.8161, 0.6265, 0.3902], ["O", 0.6071, 0.8508, 0.243], ["O", 0.222, 0.7233, 0.4113], ["O", 0.9475, 0.2959, 0.8151], ["O", 0.272, 0.9303, 0.2819], ["Ga", 0.7824, 0.2162, 0.8901], ["Ga", 0.8661, 0.3406, 0.6802], ["O", 0.8945, 0.1113, 0.928], ["Ga", 0.2795, 0.0245, 0.1533], ["O", 0.422, 0.5435, 0.9515], ["O", 0.62, 0.1867, 0.9322], ["P", 0.9486, 0.8151, 0.1453], ["O", 0.5014, 0.6803, 0.746], ["O", 0.76, 0.215, 0.7359], ["O", 0.6464, 0.715, 0.9653], ["O", 0.261, 0.2991, 0.6296], ["O", 0.1671, 0.1545, 0.8918], ["O", 0.9011, 0.4918, 0.7134], ["O", 0.8718, 0.5872, 0.2792], ["O", 0.4433, 0.4159, 0.7901], ["Ga", 0.2375, 0.1756, 0.5493], ["Ga", 0.7153, 0.0675, 0.4248], ["Ga", 0.7232, 0.9434, 0.1858], ["P", 0.3121, 0.6717, 0.3358], ["O", 0.5665, 0.555, 0.599], ["O", 0.8922, 0.7168, 0.0782], ["Ga", 0.7139, 0.2343, 0.2482], ["P", 0.9779, 0.1743, 0.5356], ["O", 0.9971, 0.1059, 0.6552], ["Ga", 0.7688, 0.6363, 0.0154], ["O", 0.4366, 0.9708, 0.132], ["Ga", 0.8729, 0.4582, 0.2045], ["O", 0.5845, 0.4153, 0.953], ["O", 0.384, 0.7307, 0.0235], ["O", 0.0341, 0.9768, 0.829], ["Ga", 0.1856, 0.0008, 0.8944], ["P", 0.4465, 0.4239, 0.9185], ["O", 0.4961, 0.8544, 0.8905], ["Ga", 0.6529, 0.8913, 0.9063], ["O", 0.6166, 0.0222, 0.8123], ["O", 0.0581, 0.7811, 0.2136], ["O", 0.4329, 0.5093, 0.1918], ["O", 0.5102, 0.3168, 0.5614], ["O", 0.6186, 0.3109, 0.1393], ["O", 0.0947, 0.16, 0.4718], ["O", 0.5167, 0.9441, 0.4036], ["P", 0.0834, 0.4686, 0.0111], ["O", 0.5041, 0.1876, 0.7436], ["O", 0.9871, 0.906, 0.0554], ["O", 0.1092, 0.3454, 0.0059], ["Ga", 0.4075, 0.3095, 0.6848], ["Ga", 0.03, 0.9518, 0.6716], ["Ga", 0.6247, 0.8125, 0.4059], ["O", 0.1663, 0.8859, 0.625], ["O", 0.8018, 0.8675, 0.8422], ["O", 0.4278, 0.7414, 0.3253], ["P", 0.6785, 0.3834, 0.048], ["O", 0.5661, 0.7629, 0.5526], ["O", 0.0384, 0.5114, 0.8877], ["O", 0.795, 0.5247, 0.4684], ["O", 0.8704, 0.123, 0.4744], ["P", 0.4368, 0.4715, 0.317]]}, "run_times": ["r²SCAN and HSE06 on the channel's crystal in our DFT code (8 atoms): 26 s on 16 vCPUs (Intel Xeon).", "melt, quench and vibrations of the glass with PET-MAD, 6 runs (112 atoms): 981 to 3,037 s each on 4 vCPUs (AMD EPYC, Intel Xeon).", "r²SCAN relaxation of the glass in our DFT code, 6 runs (112 atoms): 212 to 988 s each on 16 vCPUs (AMD EPYC, Intel Xeon).", "levels of the glass in our DFT code, once with HSE06 and twice with dielectric-dependent PBE0, 6 runs (112 atoms): 324 to 990 s each on 16 vCPUs (AMD EPYC, Intel Xeon).", "melt and quench of the insulator on the channel with PET-MAD, 10 runs (233 atoms): 658 to 1,664 s each on 16 vCPUs (AMD EPYC, Intel Xeon).", "r²SCAN relaxation of the stack in our DFT code, 10 runs (233 atoms): 128 to 502 s each on 16 vCPUs (AMD EPYC, Intel Xeon)."]}